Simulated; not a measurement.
{"reaction": "[Sc(H₂O)₇]³⁺ + C₆H₅O₇³⁻ ⇌ [Sc(C₆H₅O₇)(H₂O)₄] + 3 H₂O", "what": "Binding of C₆H₅O₇³⁻, to give Sc(III) with 1 × citrate, at a net charge of 0", "ligand": {"name": "citrate", "as_a_neutral_molecule": "C₆H₈O₇", "SMILES_without_its_movable_protons,_and_with_its_donors_numbered": "[O-:1]C(CC([O-:4])=[O:5])(CC([O-:6])=[O:7])C([O-:2])=[O:3]"}, "about": "An equilibrium in water at 25 °C and infinite dilution, of the sort that decides what wet etches, cleans and polishes dissolve and keep in solution. A complex here has one central atom, and is given in its lowest form found, with whatever number of bound waters that has. Ions and ligands are crossed to fill series, so many of these species would really precipitate, polymerise or react further, or form too slowly to be seen, and none of that is considered.", "series": ["Binding of C₆H₅O₇³⁻, to give M(III) with 1 × citrate, at a net charge of 0", "Binding of L, with a charge of −3, to give Sc(III) with 1 × L, at a net charge of 0", "Binding of C₆H₅O₇³⁻, to give Sc(III) with n × citrate, at a net charge of +3 − 3n"], "method": {"solvent": "There are two models of the water, both inside a continuum. The fuller one gives each solute 12 explicit outer waters, beyond any that are bound to its centre. The other has no outer waters. The continuum has no hydrogen bonds, and hydrates small or highly charged ions too weakly, so without outer waters a reaction that neutralises charge is often too favourable by many powers of ten.", "structures": "The learned potential OrbMol-v2, with a cheap continuum and corrections from DFT, searched the number of bound waters, the donors, the protons' places, the shape and the conformation. The lowest forms were then relaxed in B3LYP-D4 by PySCF, in C-PCM water with SMD's radii, with def2-SVP on H to F, def2-TZVP on heavier atoms (less the main groups' f functions), and diffuse functions on N, chalcogens and halogens. They were ranked by their free energy in ωB97M-V, the main method, less 8 kJ/mol for each bound water, which is our estimate of its gain from outer waters. The lowest was given outer waters, as were any close second and any likely form with one or two more bound waters, which may last only among outer ones. The lowest of those was then taken, by that method and the potential's vibrations, or by DFT's own where those were in doubt. It's used in every method. The model with no outer waters uses the form from which that cluster was begun, which needn't be its own lowest. Except under its clusters, a species is described below as it is with no outer waters.", "outer_waters": "The learned potential searched about 250 arrangements of the outer waters on that form, and B3LYP-D4 relaxed the whole of the likeliest cluster in which the solute keeps its protons and ligands. Its vibrations are from one-sided differences of DFT's forces, less the potential's estimate of their anharmonic error. A solute X has the chemical potential of X(H₂O)₁₂, less that of (H₂O)₁₂ at a twelfth of the liquid's concentration. One minimum so stands for the liquid's many arrangements. Bound waters may come off as it relaxes, which leaves more than 12 outer ones, and those further ones are subtracted at water's own chemical potential. The solute's conformation isn't searched again among the waters, so it may keep an inner hydrogen bond that they would really open. A free ligand, or an ion with only water's ligands, usually has the mean of two or three independent searches. Any CCSD(T) value with outer waters is ωB97M-V's, plus what CCSD(T) changes in the reaction without them, in which each proton is for this counted as H₃O⁺ less H₂O. There is none if a species has another form among the waters.", "free_energies": "All methods share the terms for nuclear motion: a rigid rotor with B3LYP-D4's unscaled harmonic vibrations, from differences of its forces, with Grimme's free-rotor entropy for modes under about 100 cm⁻¹. Small imaginary wavenumbers, which waters' nearly free turns often give, count as real. The terms include the spin's multiplicity and the symmetry number, which for a complex and its clusters is that of its donors on the nearest ideal polyhedron, halved if it's chiral and its ligand isn't. A linear complex has the whole molecule's, if that is larger. Other forms, conformers and orbital degeneracy aren't counted. Solutes are at 1 mol/L, and water is the pure liquid.", "energies": "Final energies are single points by PySCF, in the def2-TZVPD basis with density fitting, in SMD's continuum of water at 25 °C, with SMD18's radii for Br and I and at least 2 Å for each metal. Elements past Kr have def2's scalar-relativistic core potentials, and there is no other relativity, no spin–orbit coupling and no counterpoise correction. The second continuum is C-PCM, with 1.2 times the van der Waals radii (1.32 Å for H, and at least 2.4 Å for metals) and no surface tensions. The values in a vacuum are on the same structures. There most ions with two or more negative charges don't bind their last electrons, which only the basis holds in.", "water": "With outer waters, a water molecule's chemical potential is the step from (H₂O)₁₂ to (H₂O)₁₃, by the means of about 16 searches of each. Without them, it's that of one molecule in the continuum, at 55.34 mol/L.", "properties": "Charges, spins and Wiberg's bond orders are of ωB97M-V's orbitals in SMD, in intrinsic atomic orbitals that are built on the free atoms' Hartree–Fock orbitals. The frontier levels are that calculation's too, where the lowest empty one is often a diffuse state, and the dipole is about the centre of mass.", "tests": "Of 464 species that were searched again with twice the starts, 13 came out over 14 kJ/mol lower with outer waters, which is 2.5 powers of ten in a constant, and 13 as much higher. The largest fall was 25 kJ/mol. Of 925 searches of outer waters on ions that had several, 1 ended over 25 kJ/mol above their middle one, or the lower of two. Such a stray is left out, but wouldn't be noticed in a complex with a ligand, which nearly always has only one. In 189 reactions with no outer waters, ωB97M-V/def2-QZVPPD was 2.9 kJ/mol from the main method on average (4.2% of their free energies' mean size). In 189 reactions with no outer waters, ωB97M-V by Psi4 was 0.9 kJ/mol from the main method on average (1.3% of their free energies' mean size).", "runs": "The runs below include those on rival forms, whose warnings needn't apply to the forms that are used."}, "results": [{"model": "with 12 outer waters", "equation": "[Sc(H₂O)₇]³⁺ + C₆H₅O₇³⁻ ⇌ [Sc(C₆H₅O₇)(H₂O)₄] + 3 H₂O", "known_error": "Against 553 binding constants that were measured, or follow from measured constants, ωB97M-V's values with 12 outer waters were 2.5 powers of ten off on average (50% of their mean size), with a mean error of +1.8. The other methods' average misses were: PBE0-D3(BJ) 3.3, r²SCAN-D4 2.9, CCSD(T) 2.5 (on 131). Between like-charged cases that differ only in the ion or the ligand, the 2741 changes were off by 67% of their measured mean size, and 92% of the 1754 of a power of ten or more had the right sign. Within one oxidation state, the 2708 changes were off by 67% of their measured mean size, and 92% of the 1736 of a power of ten or more had the right sign. The check of ωB97M-V, whose marks were 2 powers of ten, 50% and 85%, was missed. For the 80 with a ligand that we class, like this one, as binding by three or more donors, the mean error was +6.2, with a standard deviation of 4.0. For the 7 with this case's charges, the mean error was +5.8, with a standard deviation of 2.9. For the 7 with this ion, the mean error was +0.7, with a standard deviation of 2.4. For the 14 with this ligand, the mean error was +4.2, with a standard deviation of 1.5.", "scatter": "Independent searches of one solute's outer waters scatter by about 6 kJ/mol, which here is a standard deviation of about 1.4 in the value.", "log₁₀ K of binding": {"ωB97M-V": 16.6, "PBE0-D3(BJ)": 20.7, "r²SCAN-D4": 19.9}, "agreement": "The 3 methods agree in sign, and span 4.1, or 25% of ωB97M-V's value. They share the structures and the model of the water, whose errors aren't in that spread."}, {"model": "with no outer waters", "equation": "[Sc(H₂O)₇]³⁺ + C₆H₅O₇³⁻ ⇌ [Sc(C₆H₅O₇)(H₂O)₄] + 3 H₂O", "known_error": "Against 553 binding constants that were measured, or follow from measured constants, ωB97M-V's values with no outer waters were 9.3 powers of ten off on average (185% of their mean size), with a mean error of +9.3. The other methods' average misses were: PBE0-D3(BJ) 10.0, r²SCAN-D4 10.1, LC-ωPBE-D3(BJ) 10.4, CCSD(T) 9.1 (on 188). Between like-charged cases that differ only in the ion or the ligand, the 2741 changes were off by 121% of their measured mean size, and 93% of the 1754 of a power of ten or more had the right sign. Within one oxidation state, the 2708 changes were off by 120% of their measured mean size, and 93% of the 1736 of a power of ten or more had the right sign. The check of ωB97M-V, whose marks were 2 powers of ten, 50% and 85%, was missed. For the 80 with a ligand that we class, like this one, as binding by three or more donors, the mean error was +16.8, with a standard deviation of 9.9. For the 7 with this case's charges, the mean error was +27.5, with a standard deviation of 6.1. For the 7 with this ion, the mean error was +13.3, with a standard deviation of 3.9. For the 14 with this ligand, the mean error was +14.1, with a standard deviation of 5.5.", "log₁₀ K of binding": {"ωB97M-V": 31.5, "PBE0-D3(BJ)": 33.3, "r²SCAN-D4": 33.2, "LC-ωPBE-D3(BJ)": 33.2}, "agreement": "The 4 methods agree in sign, and span 1.8, or 6% of ωB97M-V's value. They share the structures and the model of the water, whose errors aren't in that spread.", "in_another_continuum": {"ωB97M-V in C-PCM": 50.0}}], "free_energy's_parts_kJ_per_mol": {"ωB97M-V energy in a vacuum": -3258.4, "ωB97M-V SMD solvation": 3117.2, "B3LYP-D4 nuclear motion, with spin and symmetry": -38.6, "total with no outer waters": -179.8, "ωB97M-V change to the model with outer waters": 85.1, "total with 12 outer waters": -94.7}, "species": [{"species": "[Sc(H₂O)₇]³⁺", "spin": "singlet", "coordination_number": 7, "shape": "capped octahedral", "bonds_to_the_centre": [{"donor": "H₂O", "B3LYP-D4_lengths_Å": [2.16, 2.173, 2.178, 2.189, 2.195, 2.199, 2.212], "ωB97M-V_bond_orders": [0.38, 0.36, 0.37, 0.35, 0.35, 0.35, 0.33]}], "ωB97M-V_charges_e": {"Sc": 1.55, "H₂O, on average": 0.21}, "most_positive_proton": {"on": "O", "ωB97M-V_charge_e": 0.447, "B3LYP-D4_bond_length_Å": 0.972}, "ωB97M-V_levels_eV": {"highest filled": -12.753, "lowest empty": 0.235}, "ωB97M-V_dipole_D": 4.63, "ωB97M-V_SMD_solvation_energy_kJ_per_mol": -1905.3, "B3LYP-D4_zero_point_energy_kJ_per_mol": 456.4, "symmetry_number": 3, "searched": {"relaxations by the learned potential": 264, "constitutions ranked by DFT": 11, "forms that DFT began to relax": 6}, "other_forms": [{"form": "[Sc(H₂O)₈]³⁺", "spin": "singlet", "shape": "square antiprismatic", "donors": {"H₂O": 8}, "free_energy_above_it_with_no_outer_waters_kJ_per_mol": {"ωB97M-V": 6.5, "PBE0-D3(BJ)": 12.3, "r²SCAN-D4": 4.6, "LC-ωPBE-D3(BJ)": 13.4}}, {"form": "[Sc(H₂O)₆]³⁺", "spin": "singlet", "shape": "octahedral", "donors": {"H₂O": 6}, "free_energy_above_it_with_no_outer_waters_kJ_per_mol": {"ωB97M-V": -2.6, "PBE0-D3(BJ)": -6.2, "r²SCAN-D4": 3.5, "LC-ωPBE-D3(BJ)": -10.1}}], "forms_compared_with_outer_waters": {"about": "Each is from its own search, and as DFT left it. Their free energies are by ωB97M-V and the learned potential's vibrations, and are unsure by about 10 kJ/mol. ", "forms": [{"form": "[Sc(H₂O)₇]³⁺", "spin": "singlet", "shape": "capped trigonal prismatic", "donors": {"H₂O": 7}, "free_energy_kJ_per_mol": 0}, {"form": "[Sc(H₂O)₈]³⁺", "spin": "singlet", "shape": "square antiprismatic", "donors": {"H₂O": 8}, "free_energy_kJ_per_mol": 9}]}, "its_clusters_with_outer_waters": [{"hydrogen_bonds_given_to_the_outer_waters": 12, "hydrogen_bonds_taken_from_them": 1, "ωB97M-V_charge_on_them_e": 0.93, "B3LYP-D4_bonds_to_the_centre_Å": {"H₂O": [2.141, 2.158, 2.164, 2.188, 2.199, 2.228, 2.256]}, "ωB97M-V_chemical_potential_less_that_with_no_outer_waters_kJ_per_mol": -60.4}, {"hydrogen_bonds_given_to_the_outer_waters": 13, "hydrogen_bonds_taken_from_them": 3, "ωB97M-V_charge_on_them_e": 0.87, "B3LYP-D4_bonds_to_the_centre_Å": {"H₂O": [2.143, 2.181, 2.2, 2.211, 2.22, 2.227, 2.238]}, "ωB97M-V_chemical_potential_less_that_with_no_outer_waters_kJ_per_mol": -45.9}]}, {"species": "C₆H₅O₇³⁻", "spin": "singlet", "the_ligands'_movable_protons_are_on": {"alcohol O": 1}, "most_positive_proton": {"on": "O", "ωB97M-V_charge_e": 0.385, "B3LYP-D4_bond_length_Å": 0.98}, "ωB97M-V_most_negative_donor's_charge_e": -0.79, "ωB97M-V_levels_eV": {"highest filled": -9.117, "lowest empty": 1.081}, "ωB97M-V_dipole_D": 4.81, "ωB97M-V_SMD_solvation_energy_kJ_per_mol": -1658.4, "B3LYP-D4_zero_point_energy_kJ_per_mol": 300.8, "symmetry_number": 1, "searched": {"relaxations by the learned potential": 264, "constitutions ranked by DFT": 3, "forms that DFT began to relax": 4}, "its_clusters_with_outer_waters": [{"hydrogen_bonds_given_to_the_outer_waters": 0, "hydrogen_bonds_taken_from_them": 10, "ωB97M-V_charge_on_them_e": -0.82, "ωB97M-V_chemical_potential_less_that_with_no_outer_waters_kJ_per_mol": -39.9}, {"hydrogen_bonds_given_to_the_outer_waters": 0, "hydrogen_bonds_taken_from_them": 12, "ωB97M-V_charge_on_them_e": -0.9, "ωB97M-V_chemical_potential_less_that_with_no_outer_waters_kJ_per_mol": -43.4}, {"hydrogen_bonds_given_to_the_outer_waters": 0, "hydrogen_bonds_taken_from_them": 12, "ωB97M-V_charge_on_them_e": -0.86, "ωB97M-V_chemical_potential_less_that_with_no_outer_waters_kJ_per_mol": -43.7}]}, {"species": "[Sc(C₆H₅O₇)(H₂O)₄]", "spin": "singlet", "coordination_number": 7, "shape": "distorted pentagonal bipyramidal", "opposite_each_other": ["H₂O and carboxyl O (like atom 4) of C₆H₅O₇"], "bonds_to_the_centre": [{"donor": "alcohol O of C₆H₅O₇", "B3LYP-D4_lengths_Å": [2.039], "ωB97M-V_bond_orders": [0.55]}, {"donor": "carboxyl O (like atom 4) of C₆H₅O₇", "B3LYP-D4_lengths_Å": [2.082], "ωB97M-V_bond_orders": [0.48]}, {"donor": "carboxyl O (like atom 2) of C₆H₅O₇", "B3LYP-D4_lengths_Å": [2.153], "ωB97M-V_bond_orders": [0.4]}, {"donor": "H₂O", "B3LYP-D4_lengths_Å": [2.235, 2.249, 2.261, 2.266], "ωB97M-V_bond_orders": [0.3, 0.3, 0.29, 0.3]}], "ωB97M-V_charges_e": {"Sc": 1.39, "C₆H₅O₇": -2.07, "H₂O, on average": 0.17}, "the_ligands'_movable_protons_are_on": {"carboxyl O (like atom 4)": 1}, "most_positive_proton": {"on": "O", "ωB97M-V_charge_e": 0.438, "B3LYP-D4_bond_length_Å": 0.971}, "ωB97M-V_levels_eV": {"highest filled": -9.557, "lowest empty": 0.488}, "ωB97M-V_dipole_D": 27.58, "ωB97M-V_SMD_solvation_energy_kJ_per_mol": -354.1, "B3LYP-D4_zero_point_energy_kJ_per_mol": 565.9, "symmetry_number": 0.5, "searched": {"relaxations by the learned potential": 308, "constitutions ranked by DFT": 32, "forms that DFT began to relax": 9}, "other_forms": [{"form": "[Sc(C₆H₅O₇)(H₂O)₃]", "spin": "singlet", "shape": "octahedral", "donors": {"alcohol O of C₆H₅O₇": 1, "carboxyl O (like atom 4) of C₆H₅O₇": 1, "carboxyl O (like atom 2) of C₆H₅O₇": 1, "H₂O": 3}, "the_ligands'_movable_protons_are_on": {"carboxyl O (like atom 4)": 1}, "free_energy_above_it_with_no_outer_waters_kJ_per_mol": {"ωB97M-V": 1.1, "PBE0-D3(BJ)": -4.6, "r²SCAN-D4": 4.3, "LC-ωPBE-D3(BJ)": -5.9}}, {"form": "[Sc(C₆H₅O₇)(H₂O)₅]", "spin": "singlet", "shape": "square antiprismatic", "donors": {"alcohol OH of C₆H₅O₇": 1, "carboxyl O (like atom 4) of C₆H₅O₇": 1, "carboxyl O (like atom 2) of C₆H₅O₇": 1, "H₂O": 5}, "the_ligands'_movable_protons_are_on": {"alcohol O, bound to the centre": 1}, "free_energy_above_it_with_no_outer_waters_kJ_per_mol": {"ωB97M-V": 26.0, "PBE0-D3(BJ)": 33.9, "r²SCAN-D4": 27.9, "LC-ωPBE-D3(BJ)": 34.2}}], "B3LYP-D4_harmonic_wavenumbers_cm⁻¹": "28 46 52 65 72 75 90 103 120 137 148 160 167 175 179 195 212 220 229 234 246 256 273 298 309 313 324 329 339 342 358 368 375 415 431 510 518 528 544 548 558 570 574 619 680 721 742 827 854 905 912 940 956 1023 1072 1092 1164 1197 1268 1294 1320 1335 1371 1390 1396 1404 1525 1558 1566 1580 1598 1612 1647 1731 2564 3050 3055 3120 3154 3750 3751 3752 3755 3827 3829 3832 3834", "B3LYP-D4_atoms_Å": "Sc 0.000 0.000 0.000; O -0.042 1.382 1.499; C -0.428 2.669 1.068; C 0.761 3.383 0.396; C 1.442 2.659 -0.765; O 1.243 1.393 -0.921; O 2.199 3.309 -1.503; C -0.908 3.496 2.278; C -1.948 2.798 3.136; O -2.820 3.399 3.750; O -1.839 1.482 3.222; C -1.569 2.500 0.022; O -1.611 1.334 -0.514; O -2.327 3.437 -0.261; H 0.464 4.384 0.051; H 1.540 3.530 1.164; H -0.038 3.675 2.934; H -1.298 4.472 1.968; O 1.438 -1.547 -0.821; O -0.822 -0.698 -1.987; O 1.057 -0.964 1.736; O -1.605 -1.354 0.765; H -1.076 1.198 2.585; H 2.298 -1.654 -0.384; H 1.625 -1.544 -1.774; H -1.683 -0.311 -2.211; H -0.880 -1.641 -2.209; H 1.069 -1.926 1.866; H 0.860 -0.571 2.601; H -1.681 -1.472 1.725; H -2.508 -1.212 0.440", "forms_compared_with_outer_waters": {"about": "Each is from its own search, and as DFT left it. Their free energies are by ωB97M-V and the learned potential's vibrations, and are unsure by about 10 kJ/mol. ", "forms": [{"form": "[Sc(C₆H₅O₇)(H₂O)₄]", "spin": "singlet", "shape": "capped octahedral", "donors": {"alcohol O of C₆H₅O₇": 1, "carboxyl O (like atom 4) of C₆H₅O₇": 1, "carboxyl O (like atom 2) of C₆H₅O₇": 1, "H₂O": 4}, "the_ligands'_movable_protons_are_on": {"carboxyl O (like atom 4)": 1}, "free_energy_kJ_per_mol": 0}, {"form": "[Sc(C₆H₅O₇)(H₂O)₄]", "spin": "singlet", "shape": "capped trigonal prismatic", "donors": {"alcohol O of C₆H₅O₇": 1, "carboxyl O (like atom 4) of C₆H₅O₇": 1, "carboxyl O (like atom 2) of C₆H₅O₇": 1, "H₂O": 4}, "the_ligands'_movable_protons_are_on": {"carboxyl O (like atom 4)": 1}, "free_energy_kJ_per_mol": 37}]}, "its_clusters_with_outer_waters": [{"hydrogen_bonds_given_to_the_outer_waters": 7, "hydrogen_bonds_taken_from_them": 7, "ωB97M-V_charge_on_them_e": 0.18, "B3LYP-D4_bonds_to_the_centre_Å": {"alcohol O of C₆H₅O₇": [2.074], "carboxyl O (like atom 2) of C₆H₅O₇": [2.183], "carboxyl O (like atom 4) of C₆H₅O₇": [2.185], "H₂O": [2.166, 2.208, 2.228, 2.232]}, "ωB97M-V_chemical_potential_less_that_with_no_outer_waters_kJ_per_mol": -37.4}], "the_first_cluster's_B3LYP-D4_atoms_Å": "Sc 0.000 0.000 0.000; O 0.414 1.445 1.429; C 0.090 2.773 1.072; C 1.207 3.380 0.202; C 1.520 2.623 -1.083; O 1.257 1.369 -1.149; O 2.049 3.247 -2.026; C -0.108 3.618 2.348; C -1.030 2.990 3.379; O -1.744 3.644 4.125; O -0.985 1.668 3.460; C -1.201 2.739 0.213; O -1.465 1.593 -0.286; O -1.862 3.769 -0.001; H 0.975 4.423 -0.051; H 2.135 3.386 0.798; H 0.875 3.725 2.839; H -0.472 4.623 2.107; O 1.515 -1.454 -0.681; O -0.808 -0.484 -1.951; O 0.621 -1.160 1.798; O -1.864 -1.086 0.575; H -0.374 1.345 2.686; H 2.346 -1.416 -0.128; H 1.809 -1.269 -1.601; H -1.014 0.211 -2.639; H -0.703 -1.369 -2.381; H 0.574 -2.152 1.766; H 0.163 -0.909 2.614; H -2.079 -1.043 1.555; H -2.655 -0.723 0.106; O 3.003 1.088 2.169; H 3.012 0.954 3.128; H 2.048 1.234 1.936; O -3.823 0.342 -0.720; H -3.931 0.087 -1.649; H -3.075 0.984 -0.717; O 1.238 2.189 -4.450; H 1.575 2.601 -3.617; H 1.605 1.288 -4.407; O -1.346 1.418 -3.728; H -1.836 2.166 -3.313; H -0.469 1.780 -3.998; O -1.439 -3.671 -0.265; H -1.687 -2.760 0.031; H -2.251 -4.197 -0.205; O -2.427 -0.932 3.160; H -2.038 -0.100 3.483; H -1.917 -1.662 3.591; O 3.734 -1.156 0.789; H 3.868 -1.873 1.427; H 3.499 -0.362 1.338; O -2.822 3.499 -2.591; H -3.755 3.238 -2.576; H -2.573 3.603 -1.641; O -0.630 -3.035 -2.831; H -0.890 -3.381 -1.944; H 0.291 -3.312 -2.951; O 0.297 -3.819 1.816; H 1.037 -4.436 1.712; H -0.298 -3.948 1.035; O 2.273 -0.260 -3.080; H 3.237 -0.179 -3.130; H 1.984 0.455 -2.460; O -1.085 -3.117 4.134; H -0.554 -3.441 3.371; H -0.437 -2.944 4.835"}], "run_times": ["a search by a learned potential (OrbMol-v2, with a cheap continuum), with single points by B3LYP-D4 in C-PCM water in PySCF, 2 runs (3 to 28 atoms): 18 to 490 s each on 8 vCPUs (AMD EPYC).", "relaxation of the likeliest forms by B3LYP-D4 in C-PCM water, in PySCF, 2 runs (18 to 28 atoms): 375 to 614 s each on 8 vCPUs (AMD EPYC).", "a search by a learned potential (OrbMol-v2, with a cheap continuum), with single points and forces by B3LYP-D4 in C-PCM water in PySCF (28 atoms): 324 s on 8 vCPUs (AMD EPYC).", "relaxation of the likeliest forms by B3LYP-D4 in C-PCM water, in PySCF (3 atoms): 17 s on 4 vCPUs (AMD EPYC).", "vibrations by B3LYP-D4 in C-PCM water, in PySCF (3 atoms): 5 s on 4 vCPUs (AMD EPYC).", "def2-TZVPD single points in PySCF, in four functionals in SMD water, and in ωB97M-V also in C-PCM and a vacuum, 9 runs (3 to 25 atoms): 11 to 808 s each on 4 vCPUs (AMD EPYC, Intel Xeon).", "vibrations by B3LYP-D4 in C-PCM water, in PySCF, 5 runs (18 to 28 atoms): 213 to 1,605 s each on 16 vCPUs (AMD EPYC).", "a search of outer waters by a learned potential (OrbMol-v2, with a cheap continuum), 9 runs (54 to 70 atoms): 739 to 1,655 s each on 32 vCPUs (AMD EPYC, Intel Xeon).", "relaxation with outer waters by B3LYP-D4 in C-PCM water, in PySCF, 7 runs (54 to 61 atoms): 632 to 1,147 s each on 16 vCPUs (AMD EPYC, Intel Xeon).", "def2-TZVPD single points in PySCF, in three functionals in SMD water, 7 runs (54 to 61 atoms): 650 to 1,239 s each on 32 vCPUs (AMD EPYC, Intel Xeon).", "vibrations with outer waters by B3LYP-D4 in C-PCM water, in PySCF, 15 runs (54 to 67 atoms): 1,976 to 4,063 s each on 32 vCPUs (AMD EPYC, Intel Xeon).", "a search by a learned potential (OrbMol-v2, with a cheap continuum), with single points by B3LYP-D4 in C-PCM water in PySCF (18 atoms): 146 s on 16 vCPUs (Intel Xeon).", "a search by a learned potential (OrbMol-v2, with a cheap continuum), with single points and forces by B3LYP-D4 in C-PCM water in PySCF (37 atoms): 1,374 s on 16 vCPUs (AMD EPYC).", "relaxation of the likeliest forms by B3LYP-D4 in C-PCM water, in PySCF (37 atoms): 1,642 s on 16 vCPUs (AMD EPYC).", "def2-TZVPD single points in PySCF, in four functionals in SMD water, and in ωB97M-V also in C-PCM and a vacuum, 3 runs (28 to 31 atoms): 1,349 to 1,537 s each on 8 vCPUs (AMD EPYC, Intel Xeon).", "def2-TZVPD single points in PySCF, in four functionals in SMD water, and in ωB97M-V also in C-PCM and a vacuum (34 atoms): 951 s on 16 vCPUs (AMD EPYC).", "vibrations by B3LYP-D4 in C-PCM water, in PySCF, 2 runs (31 to 34 atoms): 1,154 to 2,019 s each on 32 vCPUs (AMD EPYC, Intel Xeon).", "a search for forms with more bound waters by a learned potential (OrbMol-v2, with a cheap continuum), with single points by B3LYP-D4 in C-PCM water in PySCF (34 atoms): 179 s on 8 vCPUs (AMD EPYC).", "relaxation with outer waters by B3LYP-D4 in C-PCM water, in PySCF, 2 runs (67 to 70 atoms): 1,026 to 1,232 s each on 32 vCPUs (AMD EPYC).", "def2-TZVPD single points in PySCF, in three functionals in SMD water, 2 runs (67 to 70 atoms): 781 to 1,337 s each on 60 vCPUs (AMD EPYC, Intel Xeon)."]}